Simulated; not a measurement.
{"formula": "V(C4O4)F·2H2O", "space_group": "P2_1/c", "property": "magnetic ground state among collinear orders", "method": {"name": "r²SCAN+U+rVV10 (U = 1 eV on V)", "program": "dft", "known_error": "On oxides and halides with a U in our tests, it told rightly whether a magnet has a net moment or is an antiferromagnet in 158 of 184, missed measured ordered moments by 0.3 μB on average, and gave an order to 10 of 11 that really have none. Its competing phases and elements may have used one too. Put on one zero, their energies agreed within 0.13 meV per atom in nine of ten, but about one magnetic run in fifty ended in another state."}, "notes": ["The moments are spins alone, and a site's is that within a sphere whose radius is about 0.4 of its atom's shortest bond.", "In our tests on oxides, the gap in r²SCAN with a U missed measured ones by 0.5 eV on average, and was about as often too wide as too narrow."], "caution": "Some of these results are doubtful; see the notes after them.", "structure": {"cell": {"a": 3.851, "b": 10.962, "c": 7.758, "beta": 103.7}, "sites": [["V", "2a", 0, 0, 0], ["H", "4e", 0.1341, 0.2326, 0.9864], ["H", "4e", 0.2139, 0.7016, 0.6849], ["C", "4e", 0.3269, 0.028, 0.3845], ["C", "4e", 0.4718, 0.0842, 0.5573], ["O", "4e", 0.0338, 0.6704, 0.5822], ["O", "4e", 0.1121, 0.067, 0.248], ["O", "4e", 0.434, 0.1862, 0.6223], ["F", "2b", 0.5, 0, 0]], "relaxed_in": "r²SCAN+U+rVV10 (U = 1 eV on V)", "starting_structure": "a measured one from the Crystallography Open Database"}, "values": {"magnetic_order": "antiferromagnetic", "kind_of_order_is_decided_in_this_method": true, "net_moment_μB_per_formula_unit": 0.0, "site_moments_μB": {"V": [1.5, -1.5]}, "list_of_orders": [{"order": "the ground state's order (spins opposed in all of the V–V pairs at 3.86 Å and none at 6.71 Å)", "energy_meV_per_magnetic_atom": -18.6}, {"order": "spins opposed in all of the V–V pairs at 3.86 Å and all at 6.71 Å", "energy_meV_per_magnetic_atom": -18.6}, {"order": "spins opposed in all of the V–V pairs at 3.86 Å and half at 6.71 Å", "energy_meV_per_magnetic_atom": -16.3}, {"order": "spins opposed in none of the V–V pairs at 3.86 Å and half at 6.71 Å", "energy_meV_per_magnetic_atom": -2.4}, {"order": "parallel spins", "energy_meV_per_magnetic_atom": 0}]}, "ground_state": {"method": "r²SCAN+U+rVV10", "program": "dft", "energy_above_hull_meV_per_atom": 180}, "notes_on_the_results": {"notes": ["By their coarse meshes of k-points, the list's energies can be several meV off.", "Spins are opposed in all of the V–V pairs at 3.85 Å. The spins form alternating (100) layers, 3.7 Å apart. The pairs that F bridges at over 140° are V–F–V at 3.85 Å (180°), all opposed.", "This is the lowest state found from seven collinear starts. The list's distances and energies, per V, are from rougher runs with fewer k-points, on the structure relaxed from parallel spins. With the two compared states relaxed and with the full k-points, this state lies 18.8 meV per V below parallel spins. The list leaves out further states, from +0.1 up.", "The electrons with a U may settle in several states, and this is the lowest that a search found in this cell."]}}